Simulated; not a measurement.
{"material": "amorphous SiO₂/largely crystalline HfO₂ with an oxide layer of 50% Be and 50% V, at 10.9×10¹⁴ cations/cm²", "family": "thinner and thicker dipole layers between amorphous silica and largely crystalline hafnia", "design": {"dopant": "V", "codopant": "Be", "share": 50, "cations": 12}, "added_cations_1e14_per_cm2": {"Be": 5.44, "V": 5.44}, "method": "Learned potentials made this structure. NEP89 quenched the two films, and PET-MAD relaxed them, and then, with every mass set to 25 u, melted the middle of the stack at 5000 K, held it at 3200 K for 4.5 ps, cooled it to 1400 K in 9 ps and then to 100 K, and relaxed it. r²SCAN at 500 eV (PAW, Γ point, dipole correction) then relaxed it for up to 12 steps, towards 0.12 eV/Å. Atoms tagged 0 stayed where the potentials put them, and those tagged 2 moved as one body. The undoped stacks' and crystalline oxides' values were calculated beforehand in the DFT code, with the same PAW files. A threshold shift is the vacuum step of a blank, which is the same stack with a layer of HfO₂, less this stack's. The blank's layer has as many cations as this one. What HSE06 adds to the blank is taken from a blank with eight. No cell was tested for whether bonds still join the silica to the hafnia.", "check_against_measurements": "At this dose the method failed its check. With La, Al and Y, mean shifts from the blank were 0.37 V off, where predicting no shift gives 0.29, though the three came out in the measured order. From the stack with no layer, which wasn't the check's zero, they were 0.20 V off. The measured values were interpolated or scaled from other doses, and the other elements and quantities are unchecked at this one. No measured shift was compared for Be. No measured shift was compared for V.", "limits": "There is no silicon channel, gate metal or fixed charge, and the layer was put at the interface by hand. The potentials have no explicit long-range electrostatics. PET-MAD's energies favour large dipoles more than r²SCAN's do, so it probably exaggerates differences between layers. The slab's free faces can set its gap. The melt's height is fixed by an assumed volume for each oxide, which the added thickness mostly repeats.", "note": "This is one small glass. Its step scatters from glass to glass by 0.6 to 1.2 V, depending on the layer, so only the mean of many is a prediction. A state's shares are as the DFT code divides it among the atoms, and another division would give other shares.", "zero_of_the_shifts": "The blank only adds HfO₂ to HfO₂, which should shift nothing, yet its vacuum step lies 0.41 ± 0.05 V from that of the stack with no layer, for an unknown cause. So the zero of these shifts is unsure by about that much, and those from the blank were mostly more negative than the measured ones. This layer's mean shift is negative from the blank and positive from the stack with no layer, so the calculation doesn't show which way it moves a threshold.", "threshold_shift_of_all_cells_V": {"mean": -0.042, "standard_error": 0.078, "cells": 124, "mean_from_the_stack_with_no_layer": 0.357}, "r2SCAN": {"vacuum_step_hafnia_less_silica_eV": -1.835, "slab_gap_eV": 1.362, "highest_filled_state_shares": {"Si": 0.03, "O": 0.95, "Hf": 0.0, "V": 0.01, "Be": 0.02}, "lowest_empty_state_shares": {"Si": 0.0, "O": 0.22, "Hf": 0.02, "V": 0.75, "Be": 0.01}, "threshold_shift_V": 0.211, "largest_force_left_eV_per_angstrom": 0.088, "dopants": {"Be": {"effective_coordination_number": 3.1, "oxygen_bond_angstrom": 1.571, "share_of_its_oxygens_on_Si": 0.56, "share_of_its_oxygens_on_Hf": 0.22}, "V": {"effective_coordination_number": 3.94, "oxygen_bond_angstrom": 1.745, "share_of_its_oxygens_on_Si": 0.0, "share_of_its_oxygens_on_Hf": 0.65}}, "Si_O_Si_bridges": 43, "oxygens_on_one_Si": 10, "O_O_bonds": 0}, "structure_from_the_learned_potentials": {"cell_angstrom": [10.5, 10.5, 30.0], "elements": "Si Si O O O O Si Si O Si Si Si O O Si O O O O O Si Si Si O Si Si O O Si Si O Si O O O O O Si Si O O O O O O O O O O O Si O Si O O O Si O O O Si O O O O O O O O Si Si O O O O O Hf Hf Hf O O O Hf O O O O O Hf O Hf O Hf O O O O Hf O O Hf O Hf Hf Hf O O Hf Hf O Hf O O O O O Hf O O O O O Hf Hf Hf O Hf O Hf O O O O O O Hf O O O O O Hf O Hf O O O V O O Be V O O O O V O Be Be Be O Be O O O O O V O V V O O O Be O", "tags": "111011101000100000101010100111110001000011100110010010100101111001100101112111111212122221212121122212221112112222121112212121122211112222221121111111111111111111111111111111111", "positions_angstrom": [[1.474, 0.007, 12.519], [8.108, 1.078, 9.293], [2.169, 5.841, 9.743], [2.651, 1.291, 7.329], [2.439, 1.289, 13.158], [5.99, 8.078, 12.246], [4.085, 1.14, 13.436], [8.625, 1.405, 6.22], [8.308, 7.02, 12.621], [2.862, 2.906, 7.26], [1.826, 6.92, 8.613], [10.411, 3.842, 6.17], [8.462, 5.963, 17.82], [6.499, 3.457, 7.493], [7.624, 4.631, 7.537], [4.256, 3.054, 6.338], [7.015, 5.874, 6.714], [8.949, 10.359, 5.797], [3.764, 7.626, 13.449], [7.37, 8.236, 5.672], [8.936, 0.485, 11.958], [3.783, 0.12, 7.367], [2.544, 4.284, 10.096], [3.461, 9.398, 6.336], [4.516, 8.601, 12.319], [7.291, 8.768, 8.878], [8.755, 1.414, 7.863], [6.624, 3.527, 13.99], [0.035, 3.971, 11.85], [7.646, 3.938, 10.412], [6.336, 4.184, 11.296], [2.371, 8.001, 14.333], [2.096, 7.242, 5.467], [6.136, 8.044, 7.988], [7.091, 1.838, 5.734], [1.893, 9.34, 13.57], [9.135, 4.276, 7.083], [0.604, 6.722, 5.954], [6.324, 7.329, 6.524], [3.176, 3.6, 8.718], [0.358, 2.802, 12.901], [10.415, 0.225, 12.639], [7.429, 2.416, 9.836], [7.843, 4.937, 9.101], [9.776, 2.42, 5.588], [7.6, 7.974, 10.227], [1.614, 8.382, 9.328], [1.421, 3.504, 6.753], [3.222, 7.095, 7.79], [9.042, 4.074, 11.256], [3.409, 7.758, 6.311], [8.639, 8.682, 7.919], [7.566, 8.162, 11.828], [4.869, 7.239, 5.803], [3.745, 8.475, 10.939], [10.0, 7.893, 5.689], [8.78, 8.806, 6.27], [2.033, 10.355, 11.009], [7.026, 10.352, 9.126], [8.108, 9.618, 12.237], [0.166, 5.716, 14.359], [3.616, 4.035, 11.246], [1.073, 3.77, 10.599], [5.224, 0.85, 7.142], [3.758, 9.966, 8.828], [0.334, 5.294, 12.808], [1.107, 7.046, 14.447], [0.204, 5.249, 5.333], [0.657, 6.54, 7.571], [2.769, 9.329, 9.959], [5.748, 2.313, 6.621], [9.238, 0.596, 10.356], [6.846, 1.67, 17.006], [6.335, 2.365, 21.009], [7.969, 2.444, 24.661], [8.944, 2.474, 20.67], [4.67, 1.704, 17.141], [5.132, 4.052, 20.507], [4.945, 7.62, 20.5], [2.766, 5.677, 17.136], [6.541, 0.315, 19.19], [2.719, 5.948, 24.655], [10.117, 7.705, 20.545], [10.411, 2.446, 24.604], [5.73, 8.884, 15.054], [7.971, 5.942, 24.656], [2.712, 9.447, 24.659], [10.364, 7.699, 22.647], [9.115, 7.695, 24.234], [1.25, 0.76, 19.111], [6.528, 9.443, 23.134], [0.974, 2.538, 20.955], [9.116, 0.692, 24.236], [3.731, 0.457, 18.507], [7.642, 4.19, 22.844], [2.881, 2.797, 17.233], [6.402, 9.266, 20.982], [3.863, 0.695, 24.234], [5.115, 0.694, 22.649], [7.644, 0.691, 22.848], [2.336, 2.624, 19.27], [5.115, 7.693, 22.647], [3.863, 7.696, 24.231], [3.865, 4.196, 24.236], [10.274, 0.822, 20.553], [3.807, 9.462, 20.638], [5.133, 6.963, 16.736], [1.279, 5.948, 23.128], [9.221, 4.362, 16.547], [6.132, 5.906, 21.053], [6.529, 5.942, 23.133], [7.643, 7.695, 22.846], [5.115, 4.194, 22.651], [10.366, 0.695, 22.648], [1.007, 9.46, 20.955], [10.412, 5.947, 24.601], [2.259, 5.994, 19.31], [8.888, 5.927, 20.417], [3.661, 2.254, 20.757], [2.393, 7.699, 22.84], [2.394, 0.698, 22.842], [3.436, 7.769, 18.595], [6.528, 2.441, 23.134], [7.513, 2.264, 19.074], [1.276, 9.448, 23.129], [2.482, 3.434, 14.644], [4.949, 0.73, 20.424], [10.407, 9.448, 24.603], [1.28, 2.447, 23.131], [2.718, 2.447, 24.66], [6.22, 7.157, 18.937], [0.856, 5.977, 20.951], [7.157, 4.528, 16.296], [8.826, 10.451, 16.1], [5.154, 9.443, 24.602], [9.116, 4.192, 24.231], [5.16, 2.443, 24.608], [5.161, 5.947, 24.607], [7.964, 9.444, 24.667], [2.394, 4.197, 22.844], [3.503, 6.351, 20.809], [10.072, 4.154, 20.443], [10.366, 4.193, 22.646], [2.311, 9.451, 19.316], [9.005, 9.602, 21.134], [5.045, 2.178, 12.669], [1.027, 4.26, 19.036], [5.088, 7.327, 15.154], [6.424, 6.288, 14.47], [8.509, 8.218, 19.18], [5.658, 10.351, 14.615], [7.486, 6.026, 19.172], [5.334, 2.487, 18.838], [0.971, 7.778, 19.059], [9.03, 2.627, 15.546], [0.538, 4.783, 15.671], [7.998, 1.241, 15.705], [4.569, 10.14, 12.924], [6.796, 2.039, 13.217], [3.509, 7.16, 17.112], [1.63, 2.661, 13.61], [4.163, 5.397, 14.965], [4.998, 3.563, 11.633], [6.824, 0.843, 14.398], [9.081, 5.86, 14.806], [6.841, 4.378, 19.235], [3.152, 8.031, 15.76], [4.405, 0.879, 15.044], [3.122, 4.302, 15.96], [8.078, 1.719, 12.461], [7.863, 9.642, 19.832], [6.005, 4.524, 15.117], [4.821, 3.504, 16.103], [9.114, 3.399, 18.315], [8.869, 0.503, 19.093], [7.955, 6.406, 13.911], [3.538, 4.356, 19.35]]}, "structure_after_r2SCAN": {"cell_angstrom": [10.5, 10.5, 30.0], "elements": "Si Si O O O O Si Si O Si Si Si O O Si O O O O O Si Si Si O Si Si O O Si Si O Si O O O O O Si Si O O O O O O O O O O O Si O Si O O O Si O O O Si O O O O O O O O Si Si O O O O O Hf Hf Hf O O O Hf O O O O O Hf O Hf O Hf O O O O Hf O O Hf O Hf Hf Hf O O Hf Hf O Hf O O O O O Hf O O O O O Hf Hf Hf O Hf O Hf O O O O O O Hf O O O O O Hf O Hf O O O V O O Be V O O O O V O Be Be Be O Be O O O O O V O V V O O O Be O", "tags": "111011101000100000101010100111110001000011100110010010100101111001100101112111111212122221212121122212221112112222121112212121122211112222221121111111111111111111111111111111111", "positions_angstrom": [[1.522, -0.026, 12.5], [8.117, 1.07, 9.289], [2.169, 5.842, 9.746], [2.651, 1.291, 7.329], [2.502, 1.266, 13.077], [6.052, 8.015, 12.213], [4.146, 1.095, 13.323], [8.625, 1.405, 6.22], [8.439, 7.063, 12.593], [2.862, 2.906, 7.26], [1.826, 6.92, 8.613], [10.411, 3.842, 6.17], [8.565, 5.932, 17.648], [6.499, 3.457, 7.493], [7.624, 4.631, 7.537], [4.256, 3.054, 6.338], [7.015, 5.874, 6.714], [8.949, 10.359, 5.797], [3.84, 7.609, 13.387], [7.37, 8.236, 5.672], [8.992, 0.465, 11.926], [3.783, 0.12, 7.367], [2.53, 4.279, 10.077], [3.461, 9.398, 6.336], [4.58, 8.554, 12.232], [7.291, 8.768, 8.878], [8.755, 1.414, 7.863], [6.726, 3.495, 13.882], [0.044, 3.938, 11.773], [7.639, 3.936, 10.398], [6.314, 4.194, 11.254], [2.464, 7.982, 14.288], [2.096, 7.242, 5.467], [6.136, 8.044, 7.988], [7.091, 1.838, 5.734], [1.97, 9.34, 13.574], [9.135, 4.276, 7.083], [0.604, 6.722, 5.954], [6.324, 7.329, 6.524], [3.176, 3.6, 8.718], [0.415, 2.765, 12.805], [10.459, 0.16, 12.613], [7.438, 2.402, 9.849], [7.843, 4.937, 9.101], [9.776, 2.42, 5.588], [7.634, 7.96, 10.206], [1.603, 8.377, 9.325], [1.421, 3.504, 6.753], [3.222, 7.095, 7.79], [9.029, 4.077, 11.253], [3.409, 7.758, 6.311], [8.639, 8.682, 7.919], [7.628, 8.156, 11.801], [4.869, 7.239, 5.803], [3.789, 8.403, 10.867], [10.0, 7.893, 5.689], [8.78, 8.806, 6.27], [2.082, 10.306, 11.001], [7.026, 10.352, 9.126], [8.103, 9.637, 12.2], [0.291, 5.665, 14.263], [3.569, 3.992, 11.258], [1.041, 3.743, 10.493], [5.224, 0.85, 7.142], [3.758, 9.966, 8.828], [0.413, 5.255, 12.71], [1.234, 6.986, 14.349], [0.204, 5.249, 5.333], [0.657, 6.54, 7.571], [2.791, 9.287, 9.936], [5.748, 2.313, 6.621], [9.272, 0.583, 10.324], [6.964, 1.651, 16.858], [6.412, 2.349, 20.804], [8.068, 2.401, 24.442], [9.026, 2.412, 20.524], [4.779, 1.658, 16.967], [5.194, 4.044, 20.288], [5.035, 7.57, 20.288], [2.873, 5.641, 16.958], [6.626, 0.284, 19.016], [2.818, 5.905, 24.435], [10.229, 7.663, 20.32], [10.509, 2.403, 24.384], [5.813, 8.848, 14.96], [8.07, 5.899, 24.436], [2.811, 9.404, 24.439], [10.463, 7.656, 22.428], [9.214, 7.652, 24.014], [1.336, 0.708, 18.895], [6.627, 9.4, 22.914], [1.058, 2.5, 20.726], [9.215, 0.65, 24.016], [3.83, 0.415, 18.315], [7.74, 4.147, 22.625], [2.973, 2.738, 17.009], [6.526, 9.193, 20.763], [3.961, 0.652, 24.014], [5.214, 0.65, 22.43], [7.743, 0.648, 22.628], [2.411, 2.578, 19.053], [5.214, 7.65, 22.427], [3.962, 7.653, 24.011], [3.964, 4.152, 24.016], [10.363, 0.777, 20.339], [3.9, 9.418, 20.447], [5.232, 6.89, 16.602], [1.378, 5.905, 22.908], [9.364, 4.314, 16.434], [6.28, 5.88, 20.832], [6.628, 5.899, 22.913], [7.742, 7.652, 22.626], [5.214, 4.151, 22.431], [10.465, 0.652, 22.428], [1.114, 9.417, 20.735], [10.51, 5.904, 24.381], [2.371, 5.926, 19.136], [8.998, 5.899, 20.214], [3.731, 2.218, 20.551], [2.492, 7.656, 22.62], [2.493, 0.655, 22.623], [3.581, 7.696, 18.473], [6.627, 2.398, 22.914], [7.59, 2.232, 18.924], [1.375, 9.405, 22.909], [2.616, 3.452, 14.438], [5.021, 0.704, 20.234], [10.506, 9.405, 24.384], [1.378, 2.404, 22.911], [2.816, 2.404, 24.44], [6.344, 7.155, 18.746], [0.971, 5.936, 20.737], [7.291, 4.457, 16.178], [8.888, 10.404, 15.966], [5.252, 9.4, 24.382], [9.215, 4.149, 24.012], [5.258, 2.4, 24.388], [5.26, 5.904, 24.387], [8.063, 9.401, 24.447], [2.492, 4.154, 22.625], [3.684, 6.182, 20.612], [10.146, 4.093, 20.215], [10.464, 4.15, 22.426], [2.419, 9.413, 19.11], [9.11, 9.549, 20.928], [5.099, 2.152, 12.579], [1.121, 4.222, 18.812], [5.213, 7.271, 15.022], [6.579, 6.261, 14.378], [8.636, 8.2, 18.951], [5.726, 10.306, 14.513], [7.576, 5.987, 18.993], [5.415, 2.455, 18.658], [1.09, 7.728, 18.847], [9.173, 2.574, 15.468], [0.684, 4.707, 15.549], [8.099, 1.211, 15.55], [4.624, 10.107, 12.785], [6.847, 2.019, 13.126], [3.631, 7.116, 16.983], [1.732, 2.67, 13.445], [4.3, 5.372, 14.809], [4.984, 3.552, 11.59], [6.867, 0.812, 14.296], [9.214, 5.807, 14.727], [6.909, 4.346, 19.022], [3.242, 8.026, 15.704], [4.466, 0.812, 14.924], [3.218, 4.267, 15.801], [8.185, 1.718, 12.46], [7.959, 9.598, 19.628], [6.128, 4.501, 15.012], [4.929, 3.482, 15.969], [9.225, 3.398, 18.238], [8.952, 0.47, 18.894], [8.099, 6.401, 13.858], [3.625, 4.277, 19.089]]}, "run_times": ["melt and quench of 2 cells with the learned potential PET-MAD, 64 runs (177 atoms): 2,160 to 5,797 s each on 4 vCPUs (AMD EPYC, Intel Xeon).", "r²SCAN relaxation, 128 runs (177 atoms): 133 to 955 s each on 16 vCPUs (AMD EPYC, Intel Xeon).", "HSE06 single point, 4 runs (177 atoms): 702 to 1,275 s each on 16 vCPUs (AMD EPYC, Intel Xeon)."]}